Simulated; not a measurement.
{"formula": "CaSnSiO5", "space_group": "C2/c", "property": "relaxed structure and ground state", "method": {"name": "LDA", "program": "dft", "in_general": "The crystal is relaxed with density functional theory in a plane-wave PAW code, using LDA, the local density approximation, with spin. DFT starts from a learned potential's guess (PET-MAD or PET-OMat) where that lies near the starting structure, and from the starting structure too where the guess goes far. A few collinear magnetic orders are tried wherever a moment survives, and the relaxation keeps the starting symmetry unless such an order lowers it. All this is at 0 K, for perfectly ordered crystals, without zero-point energy, spin–orbit coupling, a Hubbard U or long-range dispersion forces.", "caveats": ["Its PAW files were made for PBE, and in tests two programs' LDA formation energies typically differed by 0.01 eV per atom, and by 0.02 in oxides."]}, "structure": {"cell": {"a": 6.599, "b": 8.833, "c": 7.082, "beta": 113.29}, "sites": [["Ca", "4e", 0, 0.3386, 0.25], ["Sn", "4a", 0, 0, 0], ["Si", "4e", 0, 0.6815, 0.25], ["O", "4e", 0, 0.091, 0.25], ["O", "8f", 0.1137, 0.2125, 0.6293], ["O", "8f", 0.1735, 0.4339, 0.9161]], "relaxed_in": "LDA", "starting_structure": "a measured one from the Crystallography Open Database", "before_relaxation": {"space_group": "C2/c", "cell": {"a": 6.668, "b": 8.89, "c": 7.152, "beta": 113.36}, "sites": [["Ca", "4e", 0, 0.3372, 0.25], ["Sn", "4a", 0, 0, 0], ["Si", "4e", 0, 0.6815, 0.25], ["O", "4e", 0, 0.087, 0.25], ["O", "8f", 0.112, 0.2116, 0.63], ["O", "8f", 0.176, 0.4321, 0.9147]]}}, "values": {"volume_Å3_per_atom": 11.85, "density_g_per_cm3": 4.68, "formation_energy_eV_per_atom": -2.851, "band_gap_eV": 3.68, "least_direct_gap_eV": 3.71, "magnetic_order": "none"}, "measured": ["Measured at an unlisted temperature: a = 6.668 Å, b = 8.890 Å, c = 7.152 Å and β = 113.36° (Rath et al., American Mineralogist 88, 293, 2003; COD 9002892). The relaxed volume is 2.6% smaller. In the measured cell, the relaxed fractional coordinates put every atom within 0.04 Å of its measured place."], "notes_on_the_results": {"notes": ["Relaxed CaSnSiO₅: space group C2/c, 16 atoms in the primitive cell, 11.85 Å³ per atom, 4.68 g/cm³", "Neighbours: Ca has 9 O (5 at 2.19 to 2.39, 2 at 2.73 and 2 at 3.12 Å) and 1 Si at 3.03 Å [4 more O at 3.72 to 3.82 Å]. Sn has 6 O (2 at 1.94, 2 at 2.08 and 2 at 2.09 Å) [SnO₆ octahedron, angles 84 to 96°]. Si has 4 O (2 at 1.63 and 2 at 1.64 Å) [SiO₄ tetrahedron, angles 103 to 113°]. O1 has 2 Sn at 1.94 Å (131° apart) and 1 Ca at 2.19 Å. O2 has 1 Si at 1.64 Å, 1 Sn at 2.09 Å (Si–O–Sn 126°) and 2 Ca at 2.39 and 2.73 Å. O3 has 1 Si at 1.63 Å, 1 Sn at 2.08 Å (Si–O–Sn 137°) and 2 Ca at 2.38 and 3.12 Å. The shortest Sn–Si distance is 3.32 Å, Ca–Sn 3.38 Å, Sn–Sn 3.54 Å and Si–Si 3.96 Å.", "Formation energy: −2.851 eV per atom, from fcc Ca (space group Fm-3m), white Sn (space group I4_1/amd; LDA puts this form 18 meV per atom lower than grey Sn), Si (space group Fd-3m) and O₂ molecules.", "Magnetism: no moments survive from a start with parallel spins.", "Band gap (LDA): 3.68 eV, indirect, from the zone-boundary point k = (0.5, 0.5, 0) to Γ. The least direct gap is 3.71 eV, at Γ. Here k is in the reciprocal axes of the conventional cell."]}, "run_times": {"this_calculation": ["LDA single point, 2 runs (16 atoms): 7 s (48 k-points, spin-polarised) and 11 s (245 k-points) on 4 vCPUs (AMD EPYC).", "LDA relaxation (16 atoms, 48 k-points, 6 steps): 7 s on 4 vCPUs (AMD EPYC).", "LDA single point with band energies, 2 runs (16 atoms, 48 k-points): 7 s (bands at 27 k-points) and 12 s (bands at 105 k-points) on 4 vCPUs (AMD EPYC).", "Together these used 2.9 vCPU-minutes."]}}